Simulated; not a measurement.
{"formula": "C13H10N4", "space_group": "Cc", "property": "refractive index and optical absorption", "method": {"name": "r²SCAN+rVV10 by independent particles, moved to HSE06's gap, without excitons, local fields, phonons or spin–orbit coupling", "program": "dft", "known_error": "In our tests on three crystals of molecules or rare-gas atoms the refractive index was 6 to 9% too high, partly because their relaxed cells are denser than the measured ones."}, "notes": ["Local fields, which are strong in a molecule or a molecular ion, would lower the index most along its bonds, and can halve the birefringence.", "The onsets rest on HSE06's gap, which is too narrow in such crystals, and leave out excitons, which lower a real edge and so take back much of that error, or reverse it. In our two tests, that gap lay 0.3 and 0.4 eV above the measured edge of absorption.", "Coordinates of k are in the reciprocal axes of the conventional cell."], "caution": "The crystal's structure or ground state is in some doubt; see the notes after the results.", "values": {"refractive_index_at_long_wavelengths": 2.07, "electronic_permittivity": 4.57, "refractive_index_at_589_nm": 3.33, "refractive_index_at_589_nm_by_polarisation": {"at 24° from a": 1.61, "along b": 1.94, "at 24° from c": 6.45}, "birefringence_at_long_wavelengths": 1.282, "birefringence_at_589_nm": 4.838, "abbe_number": null, "onset_of_direct_absorption_at_1_per_μm_eV": 2.1, "onset_above_band_gap_eV": 0.13, "onset_of_direct_absorption_at_10_per_μm_eV": 2.14, "direct_absorption_at_589_nm_per_μm": 1.4, "efficiency_of_an_ideal_solar_cell_0.5_μm_thick_by_direct_absorption_percent": 15.1}, "structure": {"cell": {"a": 11.306, "b": 12.069, "c": 7.854, "beta": 90.07}, "sites": [["C", "4a", 0, 0.0938, 0], ["C", "4a", 0.0175, 0.3157, 0.0932], ["C", "4a", 0.0513, 0.1213, 0.1542], ["C", "4a", 0.0603, 0.2329, 0.2013], ["C", "4a", 0.1355, 0.3777, 0.4122], ["C", "4a", 0.1797, 0.3603, 0.5945], ["C", "4a", 0.1881, 0.2359, 0.6042], ["C", "4a", 0.2332, 0.168, 0.7325], ["C", "4a", 0.2821, 0.2014, 0.8857], ["C", "4a", 0.29, 0.3125, 0.9412], ["C", "4a", 0.3289, 0.1225, 1.0001], ["C", "4a", 0.457, 0.3242, 0.3913], ["C", "4a", 0.4656, 0.2134, 0.4393], ["H", "4a", 0.0221, 0.4021, 0.1291], ["H", "4a", 0.0554, 0.4277, 0.405], ["H", "4a", 0.0851, 0.058, 0.2386], ["H", "4a", 0.1167, 0.3915, 0.6886], ["H", "4a", 0.2024, 0.413, 0.3278], ["H", "4a", 0.2332, 0.0798, 0.7063], ["H", "4a", 0.2642, 0.4012, 0.6163], ["H", "4a", 0.417, 0.3469, 0.2706], ["H", "4a", 0.4305, 0.1488, 0.3579], ["H", "4a", 0.4924, 0.4927, 0.4657], ["N", "4a", 0.1101, 0.2625, 0.3572], ["N", "4a", 0.1452, 0.187, 0.4665], ["N", "4a", 0.2975, 0.4022, 0.9932], ["N", "4a", 0.3701, 0.0597, 0.0953]], "relaxed_in": "r²SCAN+rVV10", "starting_structure": "a measured one from the Crystallography Open Database"}, "ground_state": {"method": "r²SCAN+rVV10", "program": "dft", "energy_above_hull_meV_per_atom": 296, "magnetic_order": "none"}, "notes_on_the_results": {"notes": ["Every transition is moved up by 0.52 eV, which makes the least direct gap 1.98 eV, as in HSE06. That is also its band gap.", "The transition across r²SCAN+rVV10's least direct gap, at the zone-boundary point k = (0.5, 0.5, −0.5), is weak: its Kane energy 2|p|²/m is 0.01 eV, as a mean over polarisations. The first transition at that point whose mean Kane energy is 1 eV or more lies 0.17 eV higher.", "Some polarisation reaches 1 per μm at 2.09 eV, but from 2.78 to 3.48 eV none does, and only at 3.63 eV do they all. The first polarisation lies at 25° from c and the last at 42° from c, 67° apart. In between, the strongest absorption falls back to 0.00 per μm, at 2.90 eV.", "Up to 9 eV, the mean ε₂, smoothed by 0.1 eV, has 8 peaks, of which the lowest in energy and the most prominent are 13 at 2.3 eV, 3.1 at 5.8 eV, 3.1 at 6.2 eV and 2.0 at 8.2 eV.", "Light of 589 nm lies above the direct gap, so the index there is the real part of a complex one, which we haven't tested and which can change fast with the wavelength. The mean index doesn't rise from 656 nm to 486, where it is 2.57 and 1.75, so it has no Abbe number.", "The mean indices, the absorption, its onsets and the efficiency are from n and k averaged over the three principal polarisations, whose permittivities are the eigenvalues of the complex tensor. The electronic permittivity is the mean of those eigenvalues in the static limit, and so needn't be the mean index squared. At 589 nm the three polarisations have indices of 1.61, 1.94 and 6.45, and coefficients 4πk/λ of 0.01, 0.06 and 4.1 per μm. The onsets that are given for single polarisations are for linear ones, which needn't be these. Where the polarisations differ much, a real film or powder can be far from their mean, depending on its grains' size and orientation.", "Sunlight (AM1.5G) offers 15.1 mA/cm² above the band gap of 1.98 eV, of which a film 500 nm thick on a mirror, with no reflection at its front, absorbs 9.9. With only the radiative loss of a perfect absorber with that gap, a film's efficiency would be 15.1%.", "At photon energies where a polarisation has a negative ε₁ and an ε₂ under 0.05, it reflects light and hardly absorbs it, so its k counts as zero in the absorption, the onsets and the efficiency. That holds for a uniform film, and for these smeared lines, which have no far tails. Lines with tails could absorb much of that light, and so could a film of very fine grains, unless all three ε₁ are negative. Counting that k would raise the efficiency from 15.1 to 19.6%.", "The remaining notes are on the crystal's structure and ground state.", "In our tests on crystals of molecules, so narrow a gap in r²SCAN+rVV10 was typically 25 to 40% narrower than HSE06's, which may itself be too narrow."]}, "run_times": {"this_property": ["HSE06 single point (54 atoms, 32 k-points): 33 s on 32 vCPUs (Intel Xeon).", "r²SCAN+rVV10 single point with independent-particle optics (54 atoms, 32 k-points, 8-point k-mesh for the optics, 212 bands, k·p interpolation between the k-points): 40 s on 16 vCPUs (Intel Xeon).", "r²SCAN+rVV10 single point with independent-particle optics (54 atoms, 32 k-points, 1 k-point for the optics, 65 empty bands): 31 s on 16 vCPUs (Intel Xeon).", "Together these used 37 vCPU-minutes."]}}